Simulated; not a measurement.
{"material": "amorphous SiO₂/largely crystalline HfO₂ with an oxide layer of 75% Ti and 25% V", "family": "dipole layers between amorphous silica and largely crystalline hafnia", "design": {"dopant": "V", "codopant": "Ti", "share": 75}, "added_cations_1e14_per_cm2": {"Ti": 5.44, "V": 1.81}, "method": "Learned potentials made this structure. NEP89 quenched the two films, and PET-MAD relaxed them, and then, with every mass set to 25 u, melted the middle of the stack at 5000 K, held it at 3200 K for 4.5 ps, cooled it to 1400 K in 9 ps and then to 100 K, and relaxed it. r²SCAN at 500 eV (PAW, Γ point, dipole correction) then relaxed it for up to 12 steps, towards 0.12 eV/Å. Atoms tagged 0 stayed where the potentials put them, and those tagged 2 moved as one body. The undoped stacks' and crystalline oxides' values were calculated beforehand in the DFT code, with the same PAW files. A threshold shift is the vacuum step of a blank, which is the same stack with a layer of HfO₂, less this stack's.", "check_against_measurements": "This method missed its check: for six elements, differences between mean shifts were 0.32 V off, where 0.25 was allowed and predicting no change gives 0.44. That supports a large change's direction, and not its size. The other quantities are unchecked. Measured with Ti alone, in other stacks: about +0.25 V for 1 nm of its oxide (Maeng et al., Applied Physics Letters 96, 082905, 2010). No measured shift was compared for V.", "limits": "There is no silicon channel, gate metal or fixed charge, and the layer was put at the interface by hand. The potentials have no explicit long-range electrostatics. PET-MAD's energies favour large dipoles more than r²SCAN's do, so it probably exaggerates differences between layers. The slab's free faces can set its gap. The melt's height is fixed by an assumed volume for each oxide, which the added thickness mostly repeats.", "note": "This is one small glass. Its step scatters from glass to glass by 0.6 to 1.2 V, depending on the layer, so only the mean of many is a prediction. A state's shares are as the DFT code divides it among the atoms, and another division would give other shares.", "zero_of_the_shifts": "The blank only adds HfO₂ to HfO₂, which should shift nothing, yet its vacuum step lies 0.26 ± 0.05 V from that of the stack with no layer, for an unknown cause. So the zero of these shifts is unsure by about that much, and those from the blank were mostly more negative than the measured ones. This layer's mean shift is negative from the blank and positive from the stack with no layer, so the calculation doesn't show which way it moves a threshold.", "threshold_shift_of_all_cells_V": {"mean": -0.18, "standard_error": 0.066, "cells": 126, "mean_from_the_stack_with_no_layer": 0.095}, "r2SCAN": {"vacuum_step_hafnia_less_silica_eV": -2.279, "slab_gap_eV": 2.316, "highest_filled_state_shares": {"O": 0.94, "Si": 0.04, "Hf": 0.0, "Ti": 0.02, "V": 0.0}, "lowest_empty_state_shares": {"O": 0.27, "Si": 0.0, "Hf": 0.03, "Ti": 0.08, "V": 0.61}, "threshold_shift_V": 0.383, "largest_force_left_eV_per_angstrom": 0.072, "dopants": {"Ti": {"effective_coordination_number": 4.71, "oxygen_bond_angstrom": 1.899, "share_of_its_oxygens_on_Si": 0.36, "share_of_its_oxygens_on_Hf": 0.52}, "V": {"effective_coordination_number": 3.89, "oxygen_bond_angstrom": 1.7, "share_of_its_oxygens_on_Si": 0.25, "share_of_its_oxygens_on_Hf": 0.38}}, "Si_O_Si_bridges": 42, "oxygens_on_one_Si": 12, "O_O_bonds": 0}, "structure_from_the_learned_potentials": {"cell_angstrom": [10.5, 10.5, 29.0], "elements": "O O O O Si Si O Si Si Si Si O O Si O O O O Si O O O Si O O O Si Si O Si Si Si Si O O O O Si O O O Si O Si O O O O Si O O O O O O Si Si O Si O O O O O Si O O O O Si O O Hf O O O O O O O O O O O O O O Hf O Hf O Hf O O Hf O O O O O Hf Hf O Hf O O O O O Hf O Hf Hf Hf O Hf O Hf O Hf O O O O O O Hf Hf Hf O Hf O O O Hf Hf Hf O O O O Hf Hf O O O Ti O O Ti V O Ti O V O O O O O O O O O Ti Ti O Ti O", "tags": "1110011010111111010010010010010001010111011110111000001101001110101001011121111211222112221122121211212122222221122212121212111222121121211211121111111111111111111111111", "positions_angstrom": [[1.359, 4.337, 10.942], [1.116, 4.223, 18.318], [9.237, 6.084, 11.761], [1.158, 9.436, 7.219], [10.282, 9.322, 8.025], [7.64, 6.566, 11.817], [0.933, 1.464, 14.457], [3.871, 9.848, 6.533], [1.21, 3.014, 11.844], [7.702, 5.45, 6.484], [3.562, 0.334, 9.377], [3.939, 6.759, 10.558], [0.575, 6.677, 9.972], [8.825, 8.8, 12.727], [3.79, 8.198, 12.634], [10.203, 8.479, 11.946], [6.388, 6.367, 6.285], [1.482, 10.281, 12.129], [8.786, 3.986, 8.877], [4.925, 8.612, 6.363], [10.279, 4.442, 8.954], [4.45, 1.598, 8.854], [5.206, 7.167, 7.046], [3.778, 0.082, 13.495], [5.641, 7.363, 8.611], [8.546, 9.056, 5.445], [3.212, 6.826, 12.027], [4.771, 2.083, 7.341], [7.656, 3.997, 5.75], [1.02, 5.154, 9.614], [1.164, 9.407, 5.607], [3.706, 4.853, 7.941], [9.131, 0.048, 5.848], [4.886, 4.895, 9.055], [3.899, 6.18, 7.006], [8.038, 3.555, 10.267], [9.299, 10.493, 7.478], [7.11, 3.14, 11.55], [4.09, 10.091, 10.707], [3.696, 5.462, 12.754], [9.624, 7.906, 7.564], [0.924, 0.332, 10.701], [1.594, 6.802, 12.238], [6.946, 0.426, 12.961], [5.944, 9.788, 12.399], [0.422, 7.996, 5.199], [2.096, 0.876, 9.707], [6.651, 6.06, 10.647], [5.302, 6.291, 9.784], [3.931, 3.467, 7.109], [6.352, 2.299, 7.209], [4.395, 0.877, 6.298], [0.125, 0.099, 5.141], [2.744, 9.601, 5.348], [7.082, 1.557, 11.806], [1.13, 3.041, 14.654], [9.46, 7.758, 5.929], [10.267, 6.944, 16.228], [7.792, 2.586, 6.555], [8.871, 6.288, 5.708], [7.595, 3.815, 12.965], [5.526, 3.57, 11.412], [7.715, 8.162, 11.733], [8.246, 1.367, 5.566], [4.349, 9.683, 12.255], [8.867, 2.793, 7.766], [0.638, 3.651, 13.243], [2.251, 5.004, 8.64], [7.91, 5.144, 8.09], [0.14, 6.991, 11.517], [3.472, 9.816, 8.121], [0.077, 9.813, 9.62], [2.009, 2.386, 18.617], [3.23, 5.876, 19.968], [1.516, 9.435, 23.856], [8.848, 7.936, 14.109], [4.832, 8.587, 15.615], [8.956, 4.608, 17.996], [6.044, 7.398, 17.891], [6.758, 5.936, 23.859], [5.707, 2.107, 19.518], [3.155, 5.782, 16.595], [1.83, 7.684, 22.039], [9.573, 9.44, 23.806], [9.57, 5.944, 23.813], [3.533, 7.739, 18.07], [3.26, 2.495, 20.225], [5.61, 0.687, 23.427], [4.36, 4.194, 21.846], [8.202, 5.94, 22.337], [0.682, 9.176, 14.867], [4.671, 7.625, 19.71], [4.36, 0.687, 21.841], [7.086, 4.189, 22.043], [7.305, 5.866, 18.642], [7.085, 0.688, 22.042], [5.032, 2.309, 16.369], [4.316, 5.947, 23.804], [8.457, 5.747, 20.266], [8.704, 9.244, 16.571], [5.614, 4.188, 23.43], [4.597, 0.452, 19.761], [7.084, 7.689, 22.045], [4.75, 4.021, 19.663], [1.833, 0.687, 22.039], [9.612, 0.688, 21.853], [9.572, 2.438, 23.808], [6.759, 9.439, 23.859], [1.831, 4.191, 22.033], [2.948, 9.436, 22.323], [4.317, 9.439, 23.796], [9.665, 0.86, 19.723], [6.618, 2.07, 17.653], [0.368, 0.686, 23.434], [9.612, 4.191, 21.854], [5.61, 7.688, 23.431], [3.165, 0.593, 18.404], [0.368, 4.187, 23.434], [8.52, 9.498, 20.092], [0.366, 7.685, 23.437], [8.162, 0.792, 18.309], [1.514, 5.933, 23.857], [0.108, 3.611, 15.802], [1.515, 2.44, 23.85], [1.033, 8.012, 18.325], [3.184, 9.323, 20.192], [7.455, 9.362, 18.2], [2.951, 5.938, 22.325], [8.2, 9.438, 22.335], [4.318, 2.439, 23.795], [10.018, 4.211, 19.799], [6.759, 2.438, 23.854], [6.367, 0.799, 14.412], [8.057, 2.706, 16.292], [8.202, 2.438, 22.333], [9.982, 7.816, 19.784], [2.949, 2.44, 22.321], [5.11, 3.684, 14.167], [8.598, 2.577, 20.201], [9.613, 7.685, 21.853], [0.54, 9.627, 20.133], [2.012, 6.122, 18.34], [4.77, 0.183, 15.528], [4.36, 7.687, 21.843], [2.617, 3.448, 15.193], [8.21, 5.163, 15.382], [4.174, 3.737, 12.59], [2.769, 2.621, 12.209], [0.703, 0.706, 18.226], [1.842, 10.444, 14.121], [9.802, 8.336, 15.546], [6.311, 4.115, 18.212], [6.71, 4.824, 14.231], [0.58, 2.444, 20.042], [9.031, 4.051, 16.328], [5.479, 5.494, 15.794], [0.486, 6.059, 19.876], [5.873, 0.102, 17.397], [3.636, 3.71, 18.006], [5.757, 5.884, 19.975], [8.506, 7.549, 18.465], [5.808, 9.334, 19.718], [2.815, 0.15, 15.706], [8.475, 10.329, 13.027], [1.77, 9.688, 18.784], [4.644, 7.115, 16.545], [0.309, 1.836, 11.161], [4.134, 4.039, 16.06], [6.786, 6.244, 13.193]]}, "structure_after_r2SCAN": {"cell_angstrom": [10.5, 10.5, 29.0], "elements": "O O O O Si Si O Si Si Si Si O O Si O O O O Si O O O Si O O O Si Si O Si Si Si Si O O O O Si O O O Si O Si O O O O Si O O O O O O Si Si O Si O O O O O Si O O O O Si O O Hf O O O O O O O O O O O O O O Hf O Hf O Hf O O Hf O O O O O Hf Hf O Hf O O O O O Hf O Hf Hf Hf O Hf O Hf O Hf O O O O O O Hf Hf Hf O Hf O O O Hf Hf Hf O O O O Hf Hf O O O Ti O O Ti V O Ti O V O O O O O O O O O Ti Ti O Ti O", "tags": "1110011010111111010010010010010001010111011110111000001101001110101001011121111211222112221122121211212122222221122212121212111222121121211211121111111111111111111111111", "positions_angstrom": [[1.37, 4.317, 10.916], [1.392, 4.044, 18.154], [9.324, 6.027, 11.706], [1.158, 9.436, 7.219], [10.282, 9.322, 8.025], [7.732, 6.51, 11.731], [1.049, 1.352, 14.418], [3.871, 9.848, 6.533], [1.284, 2.976, 11.787], [7.702, 5.45, 6.484], [3.589, 0.325, 9.369], [4.013, 6.723, 10.593], [0.652, 6.686, 9.945], [8.913, 8.731, 12.646], [3.79, 8.195, 12.636], [10.305, 8.435, 11.896], [6.388, 6.367, 6.285], [1.552, 10.245, 12.086], [8.786, 3.986, 8.877], [4.925, 8.612, 6.363], [10.27, 4.462, 8.954], [4.45, 1.598, 8.854], [5.206, 7.167, 7.046], [3.897, 0.094, 13.436], [5.641, 7.363, 8.611], [8.546, 9.056, 5.445], [3.278, 6.78, 12.048], [4.771, 2.083, 7.341], [7.656, 3.997, 5.75], [1.025, 5.147, 9.598], [1.164, 9.407, 5.607], [3.706, 4.853, 7.941], [9.131, 0.048, 5.848], [4.892, 4.882, 9.05], [3.899, 6.18, 7.006], [8.076, 3.503, 10.256], [9.299, 10.493, 7.478], [7.166, 3.044, 11.52], [4.154, 10.072, 10.681], [3.798, 5.437, 12.803], [9.624, 7.906, 7.564], [0.952, 0.307, 10.674], [1.661, 6.714, 12.237], [7.02, 0.321, 12.901], [6.021, 9.664, 12.362], [0.422, 7.996, 5.199], [2.127, 0.865, 9.705], [6.717, 6.01, 10.586], [5.346, 6.267, 9.766], [3.931, 3.467, 7.109], [6.352, 2.299, 7.209], [4.395, 0.877, 6.298], [0.125, 0.099, 5.141], [2.744, 9.601, 5.348], [7.098, 1.459, 11.747], [1.304, 2.921, 14.574], [9.46, 7.758, 5.929], [10.447, 6.792, 16.069], [7.792, 2.586, 6.555], [8.871, 6.288, 5.708], [7.721, 3.69, 12.916], [5.6, 3.534, 11.395], [7.817, 8.104, 11.634], [8.246, 1.367, 5.566], [4.421, 9.643, 12.213], [8.867, 2.793, 7.766], [0.758, 3.578, 13.214], [2.251, 5.004, 8.64], [7.91, 5.144, 8.09], [0.226, 6.942, 11.491], [3.472, 9.816, 8.121], [0.087, 9.808, 9.619], [2.314, 2.223, 18.455], [3.549, 5.72, 19.826], [1.875, 9.254, 23.667], [8.945, 7.837, 14.01], [5.023, 8.506, 15.522], [9.22, 4.444, 17.828], [6.311, 7.256, 17.723], [7.118, 5.756, 23.67], [6.016, 1.957, 19.37], [3.381, 5.642, 16.393], [2.19, 7.504, 21.85], [9.933, 9.259, 23.618], [9.929, 5.763, 23.625], [3.812, 7.545, 17.924], [3.581, 2.323, 20.037], [5.97, 0.506, 23.239], [4.72, 4.013, 21.657], [8.562, 5.76, 22.148], [0.856, 9.012, 14.716], [4.991, 7.452, 19.547], [4.72, 0.506, 21.652], [7.446, 4.008, 21.854], [7.59, 5.718, 18.47], [7.444, 0.508, 21.854], [5.223, 2.166, 16.297], [4.676, 5.766, 23.615], [8.788, 5.577, 20.074], [8.937, 9.118, 16.441], [5.974, 4.008, 23.242], [4.936, 0.268, 19.532], [7.444, 7.508, 21.857], [5.072, 3.856, 19.501], [2.193, 0.506, 21.85], [9.972, 0.508, 21.664], [9.932, 2.258, 23.619], [7.119, 9.258, 23.67], [2.19, 4.01, 21.844], [3.308, 9.256, 22.134], [4.677, 9.259, 23.607], [9.981, 0.689, 19.532], [6.888, 1.924, 17.491], [0.727, 0.506, 23.245], [9.971, 4.01, 21.665], [5.97, 7.507, 23.243], [3.454, 0.427, 18.228], [0.728, 4.007, 23.246], [8.859, 9.339, 19.914], [0.725, 7.505, 23.248], [8.432, 0.64, 18.143], [1.874, 5.753, 23.668], [0.33, 3.536, 15.734], [1.875, 2.26, 23.661], [1.326, 7.831, 18.138], [3.519, 9.149, 19.996], [7.729, 9.213, 18.07], [3.31, 5.758, 22.137], [8.56, 9.258, 22.146], [4.677, 2.259, 23.606], [10.324, 4.034, 19.608], [7.118, 2.258, 23.666], [6.479, 0.69, 14.366], [8.27, 2.586, 16.083], [8.562, 2.258, 22.145], [10.295, 7.633, 19.589], [3.309, 2.259, 22.132], [5.261, 3.591, 14.103], [8.923, 2.408, 20.012], [9.972, 7.505, 21.664], [0.866, 9.443, 19.959], [2.316, 5.932, 18.201], [4.884, 0.109, 15.49], [4.719, 7.506, 21.654], [2.813, 3.271, 15.08], [8.4, 5.1, 15.262], [4.249, 3.7, 12.564], [2.854, 2.59, 12.108], [0.992, 0.529, 18.051], [1.966, 10.344, 14.029], [9.983, 8.185, 15.4], [6.607, 3.949, 18.052], [6.875, 4.744, 14.148], [0.901, 2.262, 19.868], [9.227, 3.945, 16.159], [5.724, 5.36, 15.714], [0.807, 5.887, 19.699], [6.064, -0.033, 17.376], [3.902, 3.638, 17.878], [6.086, 5.725, 19.821], [8.771, 7.4, 18.323], [6.141, 9.139, 19.615], [2.931, -0.006, 15.644], [8.554, 10.252, 12.956], [2.069, 9.516, 18.6], [4.88, 6.997, 16.399], [0.345, 1.802, 11.157], [4.342, 3.932, 15.918], [6.9, 6.169, 13.113]]}, "run_times": ["melt and quench of 2 cells with the learned potential PET-MAD, 64 runs (169 atoms): 1,965 to 6,290 s each on 4 vCPUs (AMD EPYC, Intel Xeon).", "r²SCAN relaxation, 128 runs (169 atoms): 113 to 1,026 s each on 16 vCPUs (AMD EPYC, Intel Xeon).", "HSE06 single point, 4 runs (169 atoms): 698 to 1,092 s each on 16 vCPUs (AMD EPYC, Intel Xeon)."]}